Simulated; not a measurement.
{"what": "Modifying a surface, as before an etch: added Br, on bare W(110)", "coverage": "4 Br atoms in the cell, which is 4.7 per nm², or 1/3 for each (1×1) cell of the unreconstructed face", "series": "The coverage changes, through 1, 3, 4, 6, 9 and 12 in the cell.", "method": "Plane-wave PAW DFT in our DFT code, with a smooth cutoff centred on 570 eV, a shifted 4×4 mesh, a dipole correction, and Gaussian smearing of 0.2 eV, extrapolated to zero. Slabs and gases were relaxed in r²SCAN+rVV10. RPBE and rev-vdW-DF2 are single points on the r²SCAN+rVV10 structures and lattice, and of those only rev-vdW-DF2 has dispersion. The cell keeps the untreated lattice, so a modified layer can be strained. Energies have no zero-point, thermal or spin–orbit terms, and none is a barrier. Each slab's energy had a search for lower electronic states, spin-polarised ones included. Each gas is the lowest of a few shapes, in each functional's own lowest spin, which needn't be the measured ground state.", "starting_surface": "W₆₀, over 84.8 Å². The slab was cut from the bulk crystal, with 5 atomic layers. The lowest 2 are held at the bulk's places.", "search": "Basin hopping with short anneals, on the learned potentials PET-MAD-XS and PET-MAD-S (1.6), which have no spin, tried 8,300 structures, with the added atoms on the surface, in its bonds and beneath it. The lowest structures with other added elements were also tried here, first on a learned potential. The surface's own atoms could move, but none was added or lost. A structure didn't count if a molecule had come off, if two like added atoms had bonded, if one lay among the held atoms, or if it stood over 6 Å above the starting top. DFT calculated 16 of them and relaxed 3, with PET-MAD-S choosing the optimiser's steps. DFT ranked them without spin, apart from the few that had a search for lower states. The lowest in this cell needn't be the real surface's form, nor one that it can reach.", "known_errors": "This kind's check against measurements passed for structures, and missed for energies and levels. In r²SCAN+rVV10, 25 bond lengths of adatoms on metals, Si and Ge were off by a mean 1.3% (0.03 Å), and the commonest site was right in all 30 layers, though for I on Ni(100) the lowest structure was a rebuilt one, and not the measured overlayer. It overbound H, O, Cl and I on metals by a mean 12% of the bond to the free atom (0.41 eV in 14 cases, against a mark of 8%), and by 28% in the four with a halogen. On those 14, rev-vdW-DF2 erred by 12% and RPBE by 5%. They take the lowest calculated coverage, which can be below the measured one. In r²SCAN+rVV10, eight changes of a work function, ionisation energy or electron affinity were off by a mean 38% (0.51 eV, against a mark of 25%), and 11 of 12 measured signs were right. The largest error was 87% (2.6 eV), for O on diamond, where the search found a rebuilt layer that the real surface needn't have. Against nine measured enthalpies of reactions among main-group gases, the bare electronic energies were off by a mean 2% (0.16 eV) in r²SCAN+rVV10, 8% in RPBE, 5% in rev-vdW-DF2 and 2% in HSE06. Against four of tungsten's fluorides, which also lack spin–orbit coupling, r²SCAN+rVV10 overbound by a mean 7% (0.9 eV). Removal energies haven't been checked against measurements, and aren't etch rates. They can jump by several eV between coverages, with how well the hole heals. Of about 1,600 whose remaining atoms another calculation also reached, a fifth were over 10% lower with the rest in its lowest known form. RPBE's removal energies can be far below the others'. In one test each on Si, TiN and HfO₂, relaxing the slabs in RPBE at its own volume raised them by 1, 5 and 19% (up to 0.65 eV), which closed under a fifth of that difference. A second search, twice as hard and from another seed, ended over 0.05 eV a cell above or below the first in 3 of 78 plain overlayers, and in 33 of 76 rebuilt layers. Those 33 differed by a median 3% of the mean reaction energy (0.04 eV), and four by over 10%. On the same structures and one k-point, VASP differed from our DFT code by a mean 0.7% in both 173 reaction energies (0.01 eV) and 100 removal energies (0.03 eV).", "lowest_structure_in_r²SCAN+rVV10": "The added atoms lie on the surface, and break none of its back bonds.", "reaction_energies_eV (negative is downhill)": [{"reaction": "1/2 Br₂(g) → Br(surface)", "mean_from_the_starting_surface": {"r²SCAN+rVV10": -2.88, "RPBE": -2.12, "rev-vdW-DF2": -2.63}, "methods_on_its_sign": "they agree", "mean_from_3_to_4_in_the_cell": {"r²SCAN+rVV10": -2.84, "RPBE": -2.06, "rev-vdW-DF2": -2.61}}, {"reaction": "Br(g) → Br(surface)", "mean_from_the_starting_surface": {"r²SCAN+rVV10": -4.05, "RPBE": -3.23, "rev-vdW-DF2": -3.87}, "methods_on_its_sign": "they agree"}, {"reaction": "HBr(g) → Br(surface) + 1/2 H₂(g)", "mean_from_the_starting_surface": {"r²SCAN+rVV10": -2.36, "RPBE": -1.64, "rev-vdW-DF2": -2.19}, "methods_on_its_sign": "they agree"}], "taking_off_an_atom": {"about": "The energy to take one atom of the surface into the gas, alone or with ligands from within 5 Å. PET-MAD-S ranked up to 12 unlike atoms that have enough within that reach, mostly with only their own and the nearest others, and DFT relaxed what the easiest of those left behind. That had no further search, so each value is an upper bound on its reaction's energy in this cell. A lone atom was taken from a modified site. Bonds and moves are net changes, since a like atom can drop into the hole. Only these products were tried.", "from_this_surface": [{"leaves_as": "W(g)", "its_unpaired_electrons_in_r²SCAN+rVV10": 6, "energy_eV": {"r²SCAN+rVV10": 9.64, "RPBE": 8.75, "rev-vdW-DF2": 9.93}, "methods_on_the_sign": "they agree", "bonds_cut": {"W–W": 6, "W–Br": 1}, "atoms_tried": 3, "largest_move_of_the_rest_Å": 0.46}, {"leaves_as": "WBr₄(g)", "its_unpaired_electrons_in_r²SCAN+rVV10": 2, "energy_eV": {"r²SCAN+rVV10": 11.14, "RPBE": 8.11, "rev-vdW-DF2": 10.52}, "methods_on_the_sign": "they agree", "bonds_cut": {"W–W": 6, "W–Br": 11}, "its_ligands": "It had 1 of its 4 ligands, and took 3 from other atoms.", "atoms_tried": 1, "largest_move_of_the_rest_Å": 0.1}], "from_the_starting_surface": [{"leaves_as": "W(g)", "its_unpaired_electrons_in_r²SCAN+rVV10": 6, "energy_eV": {"r²SCAN+rVV10": 10.45, "RPBE": 9.5, "rev-vdW-DF2": 10.59}, "methods_on_the_sign": "they agree", "bonds_cut": {"W–W": 6}, "atoms_tried": 1, "largest_move_of_the_rest_Å": 0.06}]}, "the_modified_layer": {"about": "All in r²SCAN+rVV10, as means over each group. For the surface's own atoms, two numbers are the values before and after the modification. Bonds are judged by distance. A back bond joins two of the starting surface's atoms, other than H and terminal groups, and counts as broken once it's 25% longer or another atom has gone into it. ICOHP (more negative for a stronger covalent bond, and not a bond energy) and the bond order ICOBI come from our DFT code's own, still provisional projection, and compare only between bonds of the same elements. Bader's charges are left out where their basins are in doubt. Löwdin's depend on the projection, and show only trends.", "added_atoms": [{"atoms": "4 Br, bonded to 3 W", "height_over_those_Å": 2.12, "Bader_charge_e": -0.54, "Löwdin_charge_e": -0.13, "Br–W": {"length_Å": 2.706, "range_Å": [2.64, 2.76], "ICOHP_eV": -1.97, "ICOBI": 0.31}}], "lowest_and_highest_added_atom_over_the_starting_top_Å": [2.14, 2.14], "mean_distance_to_the_nearest_like_added_atom_Å": {"Br": 4.05}, "the_surface's_atoms": [{"atoms": "12 W, bonded to 1 Br of the added atoms", "rise_Å": 0.01, "Bader_charge_e": [-0.07, 0.12], "change_of_Löwdin_charge_e": 0.05, "back_bonds_an_atom": {"before": 6.0, "kept": 6.0}, "kept_back_bonds": {"to": "W", "length_Å": [2.717, 2.722], "ICOHP_eV": [-2.6, -2.51], "ICOBI": [0.621, 0.591]}}], "broken_back_bonds_in_the_cell": 0}, "levels_eV": {"work_function_before_and_after": {"r²SCAN+rVV10": [4.93, 4.3], "RPBE": [4.64, 4.07], "rev-vdW-DF2": [5.0, 4.38]}, "its_change": {"r²SCAN+rVV10": -0.63, "RPBE": -0.57, "rev-vdW-DF2": -0.62}}, "other_structures": {"others_that_r²SCAN+rVV10_relaxed_to_within_0.01_to_0.2_eV_a_cell": 2}, "structure": {"about": "Relaxed in r²SCAN+rVV10, in Cartesian Å, and without its 36 deepest atoms.", "cell": [[10.485, 0.0, 0.0], [-3.813, 8.088, 0.0], [0.0, 0.0, 28.0]], "added": ["Br 3.16 0.67 13.01", "Br 8.40 0.67 13.01", "Br 3.04 4.72 13.01", "Br -2.20 4.72 13.01"], "others": ["W 1.45 0.70 10.89", "W -0.50 4.70 10.89", "W 4.74 4.70 10.89", "W 6.70 0.70 10.89", "W -0.93 2.00 10.88", "W 4.31 2.00 10.88", "W 7.12 3.39 10.88", "W 1.88 3.39 10.88", "W 5.28 7.37 10.88", "W 0.03 7.37 10.88", "W 2.35 6.11 10.88", "W 7.59 6.11 10.88", "W 3.81 6.74 8.72", "W -1.43 6.74 8.72", "W 8.09 1.35 8.71", "W -1.90 4.04 8.71", "W 2.85 1.35 8.71", "W 3.34 4.04 8.71", "W 6.21 5.39 8.71", "W 10.47 0.00 8.71", "W 0.97 5.39 8.71", "W 5.23 0.00 8.71", "W 5.72 2.70 8.70", "W 0.48 2.70 8.70"]}, "run_times": ["r²SCAN+rVV10 relaxation of the starting surface in our DFT code, with other functionals' single points (60 atoms): 1,754 s on 16 vCPUs (AMD EPYC).", "r²SCAN+rVV10 relaxations of a gas in our DFT code, with other functionals' single points, 6 runs (1 to 5 atoms): 29 to 1,203 s each on 8 vCPUs (AMD EPYC).", "relaxations with the treatment undone, on the learned potential PET-MAD-S (1.6): 19 s on 32 vCPUs (AMD EPYC 9755).", "r²SCAN+rVV10 relaxations of the surfaces that products leave behind, in our DFT code, with other functionals' single points, 2 runs (59 to 63 atoms): 633 to 1,825 s each on 32 vCPUs (AMD EPYC, Intel Xeon).", "basin hopping on the learned potentials PET-MAD-XS and PET-MAD-S (1.6), 2 runs (64 atoms): 412 to 592 s each on 16 vCPUs (AMD EPYC, Intel Xeon).", "r²SCAN+rVV10 relaxations of a coverage's candidates in our DFT code, with other functionals' single points (64 atoms): 3,814 s on 32 vCPUs (AMD EPYC 9755).", "relaxations with a learned potential, and not DFT (64 atoms): 1 s on one shared H100."]}